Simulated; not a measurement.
{"formula": "DyNiBi", "space_group": "F-43m", "property": "point defect", "of": {"defect": "O on Bi's site"}, "method": {"name": "HSE06 supercell at one k-point, with the atoms held where r²SCAN left them after a search in PBEsol, and corrected for its size", "program": "VASP 6.6.1, with our DFT code for the band gap and the permittivities, our DFT code for the step to the valence-band top, and pydefect 0.10.1 for the correction", "known_error": "Twenty donors' levels were 0.13 eV from measured ones on average, but the eight deeper than 0.1 eV were 0.3 off and the worst 1.2. Any check of this hybrid's levels against measurement, here or in the notes, used r²SCAN's step from the supercell's highest filled level to the valence-band top. None was repeated with the hybrid's own step, which is used here. That step is calculated in our DFT code, and is taken to be the same in VASP."}, "notes": ["Only the nearest neighbours are listed, so longer bonds may be left out.", "The remaining notes are on the crystal's structure and ground state.", "Dy is calculated as trivalent, with its 4f electrons held in the core, so their moment and levels are left out. Its PAW file is pslibrary's, regenerated with an added f projector that was set by agreement with VASP.", "Without spin–orbit coupling, the gap in r²SCAN of a compound of Pb, Bi or Po can be far wider than the real one, as it is in PbTe and Bi₂Te₃.", "The ground state's values with spin–orbit coupling are our DFT code's without it, plus the changes that VASP finds in r²SCAN, since our DFT code can't add it with our PAW files that hold 4f electrons in the core."], "caution": "The crystal's structure or ground state is in some doubt; see the notes after the results.", "structure": {"cell": {"a": 6.428}, "sites": [["Dy", "4a", 0, 0, 0], ["Ni", "4c", 0.25, 0.25, 0.25], ["Bi", "4b", 0.5, 0.5, 0.5]], "relaxed_in": "r²SCAN", "starting_structure": "a calculated one from the Materials Project"}, "values": {"host_band_gap_eV": 0.31, "stable_charges": [0, -1], "transition_levels": [{"charges": "0/-1", "above_valence_band_eV": 0.14, "below_conduction_band_eV": 0.17}]}, "ground_state": {"method": "r²SCAN", "program": "our DFT code", "energy_above_hull_meV_per_atom": 0, "magnetic_order_without_4f_moments": "none"}, "notes_on_the_results": {"notes": ["Charges from +1 to −3 were calculated, in a supercell of 48 atoms whose images lie 11.1 Å apart. There, at one mean-value k-point, away from Γ, VASP relaxed 20 defect structures with PBEsol, and then, with r²SCAN, the best at each charge that the defect held. A relaxation stops, often at its first step in the second functional, once it is predicted to gain under 4 meV more in the first or 8 meV in the second, and that gain is counted. One that runs out of steps may have up to 50 meV left. The size correction (after Kumagai and Oba) uses a static permittivity of 23.", "VASP then ran HSE06 on five of the defect's structures and on the perfect cell, with the atoms held. Those are the states that were stable in r²SCAN or might become so, and the hybrid hasn't tested any other charge. The valence-band top is the perfect cell's highest level, moved by HSE06's own step from its k-point to the true top, and the gap of 0.3 eV is HSE06's by our DFT code. These values leave out spin–orbit coupling, which narrows the ground state's gap by 0.06 eV. The 4f electrons of Dy are held in the core, so any band edge, level or trapping that they would bring is left out. The step from the perfect cell's highest filled level to the valence-band top is 0.63 eV, by two HSE06 runs in our DFT code on r²SCAN's structures: the perfect supercell at its one k-point, and the crystal's own cell on a k-mesh. Having only one k-point shifts that level, usually downwards through the exact exchange, and counting the step from it cancels that error.", "As the Fermi level rises through the gap, the defect's charge goes from 0 to −1. (0/−1) lies 0.14 eV above the valence-band top and 0.17 eV below the conduction-band bottom. No positive state was found to be stable in the gap (though the crossing (+1/0) lies only 0.21 eV inside the valence band).", "Counting from the valence-band top, the study from r²SCAN's energies, in the same gap, has (0/−1) at 0.10 eV.", "At a charge of 0, with one unpaired electron and 55% of the atoms' spin on four Dy, it has 3 Dy at 2.20 Å and 1 Ni at 2.89 Å, where Bi had 4 Ni at 2.78 Å and 6 Dy at 3.21 Å (of which 3 Dy are now 4.17 to 4.25 Å away and 3 Ni are now 3.04 to 4.37 Å away), and lies 1.4 Å off the site. At a charge of −1, it has 1 Ni at 2.08 Å and 3 Dy at 2.14 to 2.25 Å, where Bi had 4 Ni at 2.78 Å and 6 Dy at 3.21 Å (of which 3 Dy are now 3.67 to 4.43 Å away and 3 Ni are now 3.32 to 4.26 Å away), and lies 1.5 Å off the site, and one Dy atom has moved 1.3 Å towards the defect's site.", "The remaining notes are on the crystal's structure and ground state.", "The ground state's band edges weren't searched for again with spin–orbit coupling, so its gap with that may be too wide."]}, "run_times": {"this_property": ["Our DFT code, r²SCAN single point (3 atoms, 5×5×5 k-mesh): 4 s on 4 vCPUs (AMD EPYC).", "Our DFT code, HSE06 single point (3 atoms, 6×6×6 k-mesh): 25 s on 16 vCPUs (AMD EPYC).", "Our DFT code, r²SCAN single point with band energies (3 atoms, 7×7×7 k-mesh, bands at 4 k-points): 6 s on 4 vCPUs (AMD EPYC).", "Our DFT code, r²SCAN DFPT Γ-point phonons, permittivity and Born charges with their ground state (3 atoms, 7×7×7 k-mesh, 10×10×10 non-uniform k-mesh for the field's response in a reduced basis): 2.0 min on 4 vCPUs (AMD EPYC).", "pydefect, finite-size charge corrections, 25 runs: 2 to 5 s each on 4 vCPUs, summing to 66 s.", "Our DFT code, HSE06 single point of the perfect supercell for the step to the valence-band top (48 atoms, 1 k-point): 22 s on 16 vCPUs (Intel Xeon).", "Our DFT code, HSE06 single point with band edges for the step to the valence-band top (3 atoms, 392 k-points): 12 s on 16 vCPUs (Intel Xeon).", "Its runs, timed or not, include those on the perfect crystal, and the semilocal search for the defect's structures."]}}